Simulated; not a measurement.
{"material": "amorphous Al₃₉Zn₃₅In₂₆ oxide", "nominal_atomic_percent": {"Al": 16.77, "In": 11.18, "O": 56.99, "Zn": 15.05}, "how_its_cells_were_made": "The learned potential PET-MAD-S 1.6 cooled 6 melts of about 100 atoms (starting temperature 3100 to 3500 K) at 67 to 77 K/ps, with its pressure corrected to DFT's, to 45% of their starting temperature, and then to 300 K in a few ps. VASP, in r²SCAN+rVV10 without spin, then relaxed each glass's atoms and volume at 0 K. Springs kept the hot anions from pairing. So fast a quench leaves more disorder than a real glass has, and the composition may really crystallise or unmix.", "cell": "Number 6 of 6. One cell's values scatter about the glass's.", "atoms_in_the_cell": {"Al": 17, "In": 11, "O": 57, "Zn": 15}, "structure": {"method": "A learned potential's quench, last relaxed in r²SCAN+rVV10 by our DFT code.", "cubic_cell_side_angstrom": 10.469, "positions_angstrom": {"Al": [[9.98, 9.57, 9.84], [6.39, 9.07, 3.42], [3.96, 7.04, 7.98], [7.08, 2.9, 7.61], [4.85, 9.99, 8.81], [0.12, 8.72, 6.92], [7.78, 1.23, 10.14], [9.75, 2.24, 2.22], [6.92, 3.8, 4.61], [0.44, 6.76, 9.74], [6.92, 8.67, 0.22], [2.82, 6.79, 3.12], [4.05, 1.87, 7.31], [3.41, 5.49, 0.18], [1.16, 10.01, 2.29], [0.26, 7.79, 3.8], [0.67, 5.29, 2.01]], "In": [[9.23, 0.37, 5.05], [10.3, 3.6, 4.7], [3.37, 8.41, 0.3], [6.8, 3.23, 1.66], [6.61, 5.82, 9.78], [7.29, 8.72, 7.25], [3.07, 9.51, 4.92], [1.68, 4.31, 8.0], [4.6, 2.82, 10.04], [1.69, 1.73, 0.09], [5.91, 1.0, 4.95]], "O": [[0.22, 7.59, 5.59], [7.31, 7.75, 9.14], [1.78, 8.35, 2.89], [9.07, 2.01, 3.8], [6.84, 7.03, 1.05], [8.26, 10.0, 10.0], [5.34, 7.32, 6.9], [0.6, 1.23, 1.77], [2.84, 2.97, 6.77], [0.03, 8.24, 8.72], [3.88, 5.33, 3.61], [4.6, 6.31, 9.45], [3.62, 0.91, 8.79], [3.56, 8.74, 8.5], [3.85, 6.93, 1.63], [0.49, 2.94, 9.25], [9.16, 7.22, 3.12], [8.46, 4.63, 5.19], [0.6, 0.35, 9.19], [4.04, 0.8, 5.9], [5.59, 4.67, 5.54], [0.01, 9.15, 0.97], [10.33, 5.49, 8.66], [6.05, 10.31, 7.63], [2.22, 0.43, 3.67], [7.18, 9.44, 1.9], [5.29, 9.36, 10.38], [3.43, 2.21, 1.29], [5.12, 4.53, 0.79], [1.13, 6.11, 3.53], [2.54, 10.16, 0.98], [10.25, 6.2, 0.81], [10.17, 3.93, 2.49], [6.23, 7.39, 3.86], [7.46, 4.6, 8.06], [7.1, 4.85, 3.02], [8.28, 2.04, 8.62], [2.22, 4.88, 1.4], [7.28, 9.9, 4.76], [6.18, 1.72, 0.2], [2.18, 6.81, 9.97], [0.11, 1.78, 6.05], [7.95, 4.55, 0.32], [3.22, 7.48, 4.8], [0.53, 4.77, 6.24], [2.87, 5.94, 7.15], [8.56, 2.04, 1.01], [6.0, 2.56, 3.55], [3.02, 4.03, 9.56], [10.22, 9.62, 3.62], [2.07, 3.35, 4.22], [8.05, 6.98, 6.37], [4.86, 9.98, 3.53], [7.15, 2.42, 5.92], [5.39, 2.73, 8.03], [1.59, 9.65, 6.51], [9.19, 9.78, 6.88]], "Zn": [[9.31, 5.58, 6.93], [4.93, 6.59, 5.06], [7.98, 6.49, 4.45], [3.61, 4.19, 5.31], [5.57, 6.05, 2.35], [8.98, 9.01, 2.17], [3.12, 3.66, 2.62], [2.14, 10.1, 8.25], [6.54, 5.76, 6.86], [10.13, 1.63, 7.92], [3.78, 0.6, 2.3], [1.68, 6.29, 5.68], [9.39, 4.03, 9.69], [1.95, 1.7, 5.21], [8.43, 5.98, 1.69]]}}, "density": {"method": "The volume that VASP's r²SCAN+rVV10 gave after the learned potential's quench.", "known_error": "It was 4% from the measured density (root mean square) in 45 oxide glasses and dense films.", "g_per_cm3": 5.23}, "thermal_conductivity": {"method": "Calculated by the harmonic theory of Allen and Feldman, in r²SCAN+rVV10 without spin, by our plane-wave PAW DFT code. That relaxed the cell's atoms again at its volume, to 0.003 eV/Å, and found its force constants by perturbation theory, at 500 eV and Γ. They were interpolated to 4×4×4 wavevectors, with the long-ranged forces of the Born charges. A mode's diffusivity sums its couplings to the others by the heat flux, and we gave that sum's delta function a Gaussian's standard deviation of 1.2 meV, which is four spacings of the lower half of the modes. The modes have Bose–Einstein statistics, and the structure is frozen at every temperature. Anharmonicity, the long free paths of sound waves, any electrons' heat and a film's interfaces are left out.", "known_error": "It usually reads low, and it failed its check on films. For about 55 bulk oxide glasses at room temperature, it gave a median 0.8 of the measured value, and 0.65 to 1.1 for eight in ten. About a quarter of those were measured as diffusivities, which we multiplied by our own heat capacities. For 19 oxide and nitride films the median was 0.8 too, but that range was 0.5 to 1.6, and it predicted the changes between one laboratory's films no better than assuming none. In–Zn and In–Ga–Zn oxides read 0.45 to 0.75, and no oxide of Hf or Zr could be checked. Other temperatures are nearly unchecked, and the cold values can be much lower still, as Si₃N₄'s was at 100 K.", "at_300_k_w_per_m_k": 0.902, "along_x_y_and_z_at_300_k_w_per_m_k": [0.864, 0.899, 0.943], "by_temperature_w_per_m_k": {"100 K": 0.435, "150 K": 0.612, "200 K": 0.743, "250 K": 0.836, "300 K": 0.902, "400 K": 0.984, "500 K": 1.03, "600 K": 1.06}}, "dielectric_response": {"method": "Perturbation theory in r²SCAN+rVV10 by our DFT code, on a shifted 2×2×2 mesh, with the ions' part from the harmonic modes at Γ. One soft mode can dominate that part in a cell.", "known_error": "These weren't themselves checked against measurements. In 356 oxide cells both constants were a median 2% above those of a method in VASP, whose static constant erred by about 25% against measured oxides. That one was 1.6 to 1.8 times too high for five of nine films with much La or Zr, and only 0.4 to 0.6 of the four highest measured constants, those of Nb₂O₅, SrTa₂O₆, LaLuO₃ and a bismuth borate.", "electronic_dielectric_constant": 3.7, "static_dielectric_constant": 12.7, "mean_born_charges_e": {"Al": 2.8, "In": 3.21, "O": -2.01, "Zn": 2.11}}, "run_times": ["r²SCAN+rVV10 relaxation, perturbation theory with a field and Allen–Feldman sums in our DFT code (100 atoms): 462 s on 16 vCPUs (AMD EPYC)."]}